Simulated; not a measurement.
{"formula": "Y2Ag2Sn3", "space_group": "Cmcm", "property": "optical response and colour of a metal", "method": {"name": "r²SCAN", "program": "dft", "known_error": "In our tests on 21 metals, its reflectance near 633 nm missed the measured one by 4 percentage points in the median, but by 19 to 28 in copper, TiN and AuAl₂, and in an earlier test by 38 in VN."}, "notes": ["The spectrum is that of independent particles, without local fields or spin–orbit coupling. The free electrons' damping isn't calculated, but taken as 0.1 eV. The transitions between bands are smeared by 0.1 eV, and their lifetimes, which would smooth peaks and dips, are left out.", "A reflectance is a flat surface's at normal incidence, and the colour is that of its mirror reflection in daylight. They and ε are means over polarisations. The film is free-standing and has that mean ε, and the sunlight is AM1.5G. The sphere is far smaller than the wavelength, and a value for a range is a mean over photon energy.", "r²SCAN puts the filled d bands of Ag too high, so any transitions from them begin too low, in a true metal by some tenths of an eV.", "The lowest plasmon is taken as the first energy at which ε₁ rises through zero with an ε₂ under 2, or under 5 if that zero is sharp. The strongest peak of energy loss can lie far higher. Over 8 eV ε₁ often grazes zero, so the plasmon can be many eV wide, and another zero could have counted. Its energy hasn't been tested against measurement.", "The remaining notes are on the crystal's structure and ground state.", "r²SCAN puts grey tin, the reference for Sn, about 0.1 eV per atom too far below white tin, the metal (against the real difference in Mehl et al., arXiv:2010.07168). So a metal's formation energy can be about 0.1 eV too high for each Sn atom, as our fit to measured intermetallics also finds, with a wide scatter. That changes its energy above the hull only where elemental Sn is a competing phase."], "structure": {"cell": {"a": 4.635, "b": 19.84, "c": 7.359}, "sites": [["Y", "4c", 0, 0.0423, 0.25], ["Y", "4c", 0, 0.8445, 0.25], ["Ag", "8f", 0, 0.2971, 0.5438], ["Sn", "4c", 0, 0.208, 0.25], ["Sn", "8f", 0, 0.4312, 0.0525]], "relaxed_in": "r²SCAN", "starting_structure": "a guess, made by putting other elements into a known structure and scaling its cell"}, "values": {"unscreened_plasma_energy_of_free_electrons_eV": 2.7, "least_unscreened_plasma_energy_over_polarisations_eV": 1.73, "polarisation_of_plasmon_and_onset": "along a", "lowest_plasmon_eV": 13.12, "interband_onset_eV": null, "reflectance_percent": {"450 nm": 55, "550 nm": 52, "633 nm": 53, "650 nm": 53}, "permittivity_at_633_nm": {"ε1": 4.0, "ε2": 24}, "interband_ε2": {"0.5 eV": 47, "0.75 eV": 27, "1 eV": 23, "1.25 eV": 23, "1.5 eV": 25, "2 eV": 23, "3 eV": 17, "5 eV": 6.8}, "colour_CIELAB": {"L*": 78, "a*": 2, "b*": -2, "C*": 3}, "sunlight_absorbed_by_an_opaque_piece_percent": 46, "daylight_through_a_10_nm_film_percent": 21, "width_of_hyperbolic_range_eV": 0.0, "absorption_of_a_small_sphere_in_water_um2_per_um3": {"400 to 700 nm": 12, "700 to 1350 nm": 4.8}, "mean_interband_ε2_from_800_to_2500_nm": 27}, "ground_state": {"method": "r²SCAN", "program": "dft", "energy_above_hull_meV_per_atom": 65, "magnetic_order": "none"}, "notes_on_the_results": {"notes": ["The free electrons' plasma energy is 2.70 eV (3.1 along a, 1.7 along b and 3.0 along c). The plasmon is given for light polarised along a, where the crystal conducts best. That polarisation's ε₁ first rises through zero at 1.16 eV, but with an ε₂ of 20 that is too damped to count as a plasmon. The lowest zero that is sharp, or has little loss, is the plasmon at 13.12 eV.", "For light polarised along a, the ε₂ of the transitions between bands is already over 1 at 0.3 eV, the lowest energy that is looked at, so no onset is given. A clear window, in which it stays under 1 just above the plasmon, is looked for only where the plasmon lies under 5 eV.", "At 633 nm, by axis, ε is 7.4 + 18i along a, 1.3 + 28i along b and 3.3 + 24i along c. Depending on the polarisation, it reflects 47% along a, 58% along b and 55% along c, a contrast of 11 points.", "The absorption of a small sphere of it in water has no strong, clear peak between 0.5 and 5 eV, but rises to 79 μm² per μm³ by 5 eV. The sphere's plasmon needs ε₁ near −3.5 and a small ε₂.", "From 0.3 eV, the lowest energy that is looked at, to 1.16 eV, ε₁ is negative for one polarisation and positive for another, and that is the widest of several such stretches. But to count as hyperbolic it has to be larger in size than ε₂ in both, and no such range is 0.05 eV wide. Within that stretch it comes nearest at 0.30 eV, where ε is −103 + 118i along a, 29 + 95i along b and −50 + 86i along c."]}, "run_times": {"this_property": ["r²SCAN single point with independent-particle optics (14 atoms, 200 k-points, 100-point k-mesh for the optics, 218 bands, k·p interpolation between the k-points): 3.2 min on 4 vCPUs (Intel Xeon)."]}}